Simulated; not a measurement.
{"formula": "Na2CrCl2F2", "space_group": "P-1", "property": "refractive index and optical absorption", "method": {"name": "r²SCAN+U by independent particles, moved to HSE06's gap, without excitons, local fields, phonons or spin–orbit coupling", "program": "dft", "known_error": "We have no test on magnets, and in our tests on 54 other crystals with direct gaps over 1.2 eV, it missed the refractive index measured below the gap by 3% on average."}, "notes": ["In a magnet one shift for all transitions is crude, and those within an ion's own shell, which colour many such crystals, are missing.", "The onsets share the error of HSE06's gap. In our tests on 44 magnetic insulators of 3d metals, HSE06 missed the measured gap, mostly an edge of absorption, by 0.7 eV on average, and was usually too wide.", "The remaining notes are on the crystal's structure and ground state.", "In our tests on five chlorides and bromides, the gap in r²SCAN with a U was up to 1.5 eV too narrow. We have tested no fluoride, whose gap may be several eV too narrow.", "r²SCAN+U can choose the wrong magnetic order, or give one to a crystal that really has none."], "caution": "Some of these results are doubtful; see the notes after them.", "structure": {"cell": {"a": 3.783, "b": 6.045, "c": 6.281, "alpha": 69.27, "beta": 84.6, "gamma": 72.09}, "sites": [["Na", "2i", 0.2706, 0.3815, 0.2415], ["Cr", "1a", 0, 0, 0], ["Cl", "2i", 0.3793, 0.2138, 0.707], ["F", "2i", 0.1611, 0.7134, 0.9016]], "relaxed_in": "r²SCAN+U (U = 1 eV on Cr)", "starting_structure": "a calculated one from the Alexandria database"}, "values": {"refractive_index_at_long_wavelengths": 1.57, "electronic_permittivity": 2.47, "refractive_index_at_589_nm": 1.59, "refractive_index_at_589_nm_by_polarisation": {"at 29° from b": 1.54, "at 51° from c": 1.6, "at 36° from a": 1.62}, "birefringence_at_long_wavelengths": 0.075, "birefringence_at_589_nm": 0.083, "abbe_number": 47, "onset_of_direct_absorption_at_1_per_μm_eV": 3.91, "onset_above_band_gap_eV": 0.13, "onset_of_direct_absorption_at_10_per_μm_eV": 6.74, "direct_absorption_at_589_nm_per_μm": 0, "efficiency_of_an_ideal_solar_cell_0.5_μm_thick_by_direct_absorption_percent": 0.1}, "ground_state": {"method": "r²SCAN+U", "program": "dft", "energy_above_hull_meV_per_atom": 14, "magnetic_order": "antiferromagnetic"}, "notes_on_the_results": {"notes": ["Every transition is moved up by 1.58 eV, which makes the least direct gap 3.81 eV, as in HSE06. The band gap in HSE06 is 3.78 eV, and without phonons nothing is absorbed between the two.", "The transition across r²SCAN+U's least direct gap is forbidden or nearly so: its Kane energy 2|p|²/m is under 0.01 eV. No transition at that point up to 3.0 eV higher has a mean Kane energy of 1 eV.", "Some polarisation reaches 1 per μm at 3.86 eV, but from 4.22 to 4.88 eV none does, and only at 6.98 eV do they all. The first polarisation lies at 5° from a and the last at 30° from b, 90° apart. In between, the strongest absorption falls back to 0.00 per μm, at 4.37 eV.", "Up to 11 eV, the mean ε₂, smoothed by 0.1 eV, has peaks of 1.4 at 7.5 eV and 3.0 at 9.5 eV.", "A weaker band lies below the main absorption, and the onset at 1 per μm may be either's.", "The remaining notes are on the crystal's structure and ground state.", "The lowest calculated mixture of competing phases rests on the fitted energy of Cr, with which that metal's compounds are usually off by 0.1 eV for each of its atoms, and seldom by over 0.3. Alloys and other metal-rich compounds of Cr are left out in r²SCAN+U, and one of them might lower the mixture."]}, "run_times": {"this_property": ["HSE06 single point with band energies (14 atoms, 36 k-points, bands at 7 k-points, spin-polarised): 36 s on 16 vCPUs (Intel Xeon).", "r²SCAN+U single point with independent-particle optics (14 atoms, 150 k-points, 121 bands, k·p interpolation between the k-points, spin-polarised): 33 s on 16 vCPUs (AMD EPYC).", "r²SCAN+U single point with independent-particle optics (14 atoms, 150 k-points, 1 k-point for the optics, 33 empty bands, spin-polarised): 55 s on 16 vCPUs (Intel Xeon).", "Together these used 33 vCPU-minutes."]}}